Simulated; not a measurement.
{"material": "amorphous Fe₆₄B₂₉Sc₇", "nominal_atomic_percent": {"B": 29.0, "Fe": 64.0, "Sc": 7.0}, "how_its_cells_were_made": "The learned potential PET-OMat-S 1.0 cooled 4 melts of about 100 atoms (starting temperature 2300 to 2600 K) at 64 to 72 K/ps, with its pressure corrected to DFT's, to 45% of their starting temperature, and then to 300 K in a few ps. VASP, in r²SCAN at one k-point, with collinear spin from a ferromagnetic start, then relaxed each glass's atoms and volume at 0 K. So fast a quench leaves more disorder than a real glass has, and the composition may really crystallise or unmix.", "cell": "Number 3 of 4. One cell's values scatter about the glass's.", "atoms_in_the_cell": {"B": 29, "Fe": 64, "Sc": 7}, "structure": {"method": "A learned potential's quench, relaxed in r²SCAN by VASP.", "cubic_cell_side_angstrom": 10.174, "positions_angstrom": {"B": [[2.51, 5.42, 0.25], [6.08, 0.61, 7.86], [7.37, 6.7, 1.33], [7.61, 1.11, 3.04], [8.15, 5.14, 3.52], [6.22, 7.57, 2.38], [5.78, 5.04, 6.44], [8.68, 8.77, 9.44], [1.14, 2.28, 5.78], [1.83, 6.47, 5.8], [4.25, 7.63, 7.14], [9.55, 1.58, 8.33], [4.98, 1.92, 5.04], [8.8, 5.27, 9.43], [7.59, 8.49, 5.23], [0.87, 7.79, 1.96], [1.79, 9.07, 9.23], [6.73, 0.45, 1.68], [3.33, 8.9, 3.51], [4.95, 2.94, 9.95], [0.05, 1.39, 9.99], [1.2, 2.74, 0.11], [4.14, 4.57, 2.92], [9.47, 4.03, 3.41], [4.92, 0.95, 6.53], [2.97, 3.76, 7.59], [3.57, 0.4, 2.82], [9.96, 7.09, 3.11], [5.33, 3.39, 2.53]], "Fe": [[3.48, 2.46, 3.52], [3.14, 8.13, 5.54], [5.19, 3.99, 4.61], [1.64, 7.56, 3.89], [7.58, 4.7, 5.39], [5.88, 6.7, 7.76], [4.97, 9.27, 1.91], [3.76, 1.73, 1.12], [2.9, 3.59, 9.59], [4.08, 1.91, 8.3], [5.84, 2.93, 6.66], [0.53, 4.81, 10.03], [0.15, 9.43, 0.51], [7.42, 3.22, 3.37], [2.21, 0.87, 9.66], [9.86, 0.95, 6.34], [3.72, 5.63, 6.55], [8.88, 3.19, 9.6], [8.76, 1.08, 1.33], [1.32, 1.31, 1.83], [5.54, 1.4, 3.06], [7.89, 6.83, 6.44], [9.38, 7.19, 0.92], [6.72, 2.63, 1.13], [6.65, 9.31, 3.56], [3.23, 2.67, 5.89], [1.62, 7.24, 0.07], [4.44, 10.12, 4.71], [1.53, 4.36, 6.12], [6.69, 4.83, 10.12], [2.27, 9.28, 1.8], [8.56, 4.98, 1.46], [7.74, 6.94, 9.31], [3.64, 8.84, 10.11], [5.58, 7.15, 0.43], [7.34, 4.74, 7.86], [7.52, 8.84, 1.05], [6.25, 5.34, 2.51], [5.87, 9.0, 6.37], [2.32, 3.82, 1.74], [0.09, 9.88, 8.38], [6.34, 8.84, 9.05], [2.71, 5.21, 4.22], [8.29, 2.7, 7.26], [2.23, 7.76, 7.73], [1.08, 2.72, 8.01], [9.98, 3.1, 1.64], [4.29, 9.52, 8.0], [7.93, 7.14, 3.53], [9.67, 5.07, 7.4], [9.55, 3.33, 5.49], [4.89, 4.39, 8.33], [5.48, 0.66, 10.11], [4.53, 4.61, 0.86], [3.9, 6.46, 9.2], [1.89, 5.48, 8.24], [1.22, 3.31, 3.85], [10.04, 7.33, 8.55], [0.78, 5.5, 2.29], [6.59, 2.5, 8.85], [9.47, 1.8, 3.71], [10.11, 5.7, 4.67], [8.08, 9.07, 7.37], [8.03, 0.59, 9.27]], "Sc": [[1.67, 0.39, 4.27], [0.02, 8.25, 5.9], [5.44, 6.9, 4.71], [3.46, 6.81, 2.06], [7.29, 0.99, 5.44], [2.27, 0.29, 6.97], [9.39, 9.39, 3.1]]}}, "density": {"method": "The volume that VASP's r²SCAN gave after the learned potential's quench.", "known_error": "Against 31 measured amorphous metals it was 3% high on average, and its root-mean-square error in a change was 9%.", "g_per_cm3": 6.63}}